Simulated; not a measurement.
{"formula": "WCl4", "space_group": "C2/m", "property": "relaxed structure and ground state", "method": {"name": "r²SCAN", "program": "ABINIT 10.8.3", "in_general": "The crystal is relaxed with density functional theory in ABINIT, a plane-wave PAW code, using r²SCAN, a meta-GGA functional, with spin. DFT starts from a learned potential's guess (PET-MAD or PET-OMat) where that lies near the starting structure, and from the starting structure too where the guess goes far. A few collinear magnetic orders are tried wherever a moment survives, and the relaxation keeps the starting symmetry unless such an order lowers it. All this is at 0 K, for perfectly ordered crystals, without zero-point energy, spin–orbit coupling, a Hubbard U or long-range dispersion forces. ABINIT's PAW files are the JTH set, which was made with PBE."}, "structure": {"cell": {"a": 12.201, "b": 6.468, "c": 8.288, "beta": 130.68}, "sites": [["W", "4g", 0, 0.2037, 0], ["Cl", "4i", 0.2116, 0, 0.1834], ["Cl", "4i", 0.3238, 0, 0.8472], ["Cl", "8j", 0.0208, 0.2388, 0.2943]], "relaxed_in": "r²SCAN", "starting_structure": "a calculated one from the Materials Project", "before_relaxation": {"space_group": "C2/m", "cell": {"a": 12.186, "b": 6.467, "c": 8.289, "beta": 130.82}, "sites": [["W", "4g", 0, 0.2036, 0], ["Cl", "4i", 0.212, 0, 0.1833], ["Cl", "4i", 0.3233, 0, 0.8472], ["Cl", "8j", 0.0216, 0.2383, 0.295]]}}, "values": {"volume_Å3_per_atom": 24.8, "density_g_per_cm3": 4.36, "formation_energy_eV_per_atom": -1.037, "band_gap_eV": 0.46, "least_direct_gap_eV": 0.54, "magnetic_order": "none"}, "notes_on_the_results": {"notes": ["Relaxed WCl₄: space group C2/m, 10 atoms in the primitive cell, 24.80 Å³ per atom, 4.36 g/cm³", "Neighbours: W has 6 Cl (2 at 2.29, 2 at 2.37 and 2 at 2.52 Å) and 1 W at 2.63 Å [WCl₆ octahedron, angles 81 to 112°]. Cl1 has 2 W at 2.37 Å (68° apart). Cl2 has 2 W at 2.52 Å (99° apart). Cl3 has 1 W at 2.29 Å.", "The strongest bonds, judged by their lengths, form chains, and the shortest contact between those is Cl–Cl at 3.66 Å.", "Formation energy: −1.037 eV per atom, from bcc W (space group Im-3m) and Cl₂ molecules.", "Magnetism: no moments. No lower state came from starting with parallel or opposed spins.", "Band gap (r²SCAN): 0.46 eV, indirect, from a point near k = (0, 0.69, 0) to the zone-boundary point k = (1, 0, −0.5). The least direct gap is 0.54 eV, at a point near k = (0, 0.69, 0). Here k is in the reciprocal axes of the conventional cell."]}, "run_times": {"this_calculation": ["ABINIT, r²SCAN single point, 4 runs (10 atoms): from 77 s (45 k-points, light settings) to 8.5 min (45 k-points, spin-polarised, light settings) on 16 vCPUs, summing to 17 min.", "The learned potential PET-OMat, finite-difference Hessian to precondition DFT's relaxation, 2 runs (10 atoms): 11 s each on 4 vCPUs (AMD EPYC).", "ABINIT, r²SCAN relaxation, 2 runs (10 atoms): 10 min (100 k-points, 3 steps) and 13 min (45 k-points, 8 steps) on 16 vCPUs (AMD EPYC).", "ABINIT, r²SCAN single point with band energies (10 atoms, 100 k-points, bands at 258 k-points): 7.9 min on 16 vCPUs (Intel Xeon).", "Together these used 13 vCPU-hours."]}}